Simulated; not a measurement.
{"formula": "Cu2V3W(PO4)6", "space_group": "P1", "property": "magnetic ground state among collinear orders", "method": {"name": "r²SCAN+U (U = 1 eV on V and 3 eV on W)", "program": "dft", "known_error": "On oxides and halides with a U in our tests, it told rightly whether a magnet has a net moment or is an antiferromagnet in 158 of 184, missed measured ordered moments by 0.3 μB on average, and gave an order to 10 of 11 that really have none. Its competing phases and elements may have used any of our builds. Put on one zero, their energies agreed within 0.13 meV per atom in nine of ten, but about one magnetic run in fifty ended in another state."}, "notes": ["The moments are spins alone, and a site's is that within a sphere whose radius is about 0.4 of its atom's shortest bond. That holds only a third to three quarters of a 4d or 5d ion's spin.", "A label such as Cu1 counts that element's sites, in the structure's order.", "The values with spin–orbit coupling rest on a further run, with no atom moved and the spins started along c. All the others leave it out.", "The polarisation is averaged over about 0.1 eV.", "r²SCAN binds monovalent Cu in oxides too weakly against divalent Cu and the metal, by about 0.1 eV for each Cu atom in our test against measurement. So it makes Cu₂O unstable against CuO and Cu, though the real one is stable.", "The magnetic orders were compared without spin–orbit coupling, which is strong on W, and can change which is lowest.", "With a U, an order of the d orbitals can distort a crystal far more than it really does."], "caution": "Some of these results are doubtful; see the notes after them.", "values": {"magnetic_order": "ferrimagnetic", "kind_of_order_is_decided_in_this_method": false, "net_moment_μB_per_formula_unit": 5.0, "magnetisation_T": 0.13, "site_moments_μB": {"Cu1": -0.58, "Cu2": -0.41, "V2": 1.26, "V3": 1.49, "V1": 1.46, "W": 0.4, "O17": -0.06, "O18": -0.05, "O10": -0.03, "O5": -0.04, "O2": -0.07}, "spin_polarisation_at_fermi_level_percent": 100, "whole_band_gap_of_the_insulating_spin_eV": 3.14, "with_spin_orbit": {"sizes_of_spin_moments_μB": {"Cu": {"from": 0.41, "to": 0.58}, "V": {"from": 1.26, "to": 1.49}, "W": 0.39}, "net_spin_moment_μB_per_formula_unit": 4.98}, "without_it_on_the_same_k_points": {"sizes_of_spin_moments_μB": {"Cu": {"from": 0.41, "to": 0.58}, "V": {"from": 1.26, "to": 1.49}, "W": 0.4}, "net_spin_moment_μB_per_formula_unit": 5.0}, "list_of_orders": [{"order": "the ground state's order (spins opposed in all of the Cu1–V2 pairs at 3.03 Å, all of the Cu1–V3 pairs at 3.42 Å, all of the Cu1–W pairs at 4.17 Å and none of the V2–V3 pairs at 4.54 Å)", "energy_meV_per_magnetic_atom": -26}, {"order": "spins opposed in none of the Cu1–V2 pairs at 3.03 Å, all of the Cu1–V3 pairs at 3.42 Å, all of the Cu1–W pairs at 4.17 Å and none of the V2–V3 pairs at 4.54 Å", "energy_meV_per_magnetic_atom": -23}, {"order": "spins opposed in none of the Cu1–V2 pairs at 3.03 Å, all of the Cu1–V3 pairs at 3.42 Å, none of the Cu1–W pairs at 4.17 Å and all of the V2–V3 pairs at 4.54 Å", "energy_meV_per_magnetic_atom": -21}, {"order": "parallel spins", "energy_meV_per_magnetic_atom": 0}]}, "structure": {"cell": {"a": 8.517, "b": 8.544, "c": 8.61, "alpha": 90.37, "beta": 119.41, "gamma": 119.29}, "sites": [["Cu", "1a", 0, 0, 0], ["Cu", "1a", 0.1486, 0.3899, 0.6996], ["V", "1a", 0.4402, 0.8159, 0.8224], ["V", "1a", 0.4539, 0.3119, 0.3328], ["V", "1a", 0.8658, 0.9567, 0.5499], ["W", "1a", 0.8791, 0.4744, 0.0606], ["P", "1a", 0.3614, 0.1474, 0.925], ["P", "1a", 0.3779, 0.6345, 0.1567], ["P", "1a", 0.6534, 0.1358, 0.6495], ["P", "1a", 0.6526, 0.6373, 0.7283], ["P", "1a", 0.9415, 0.1357, 0.2271], ["P", "1a", 0.9423, 0.6209, 0.4515], ["O", "1a", 0.1207, 0.6099, 0.6185], ["O", "1a", 0.1434, 0.1495, 0.2574], ["O", "1a", 0.1573, 0.6039, 0.1066], ["O", "1a", 0.1953, 0.168, 0.7566], ["O", "1a", 0.3055, 0.1234, 0.0734], ["O", "1a", 0.3599, 0.4508, 0.1773], ["O", "1a", 0.3654, 0.981, 0.8743], ["O", "1a", 0.3798, 0.6613, 0.9827], ["O", "1a", 0.4655, 0.6164, 0.7315], ["O", "1a", 0.5026, 0.1502, 0.4667], ["O", "1a", 0.5176, 0.9443, 0.6624], ["O", "1a", 0.5561, 0.7993, 0.3367], ["O", "1a", 0.5714, 0.4903, 0.5648], ["O", "1a", 0.589, 0.3341, 0.0087], ["O", "1a", 0.7277, 0.4298, 0.3711], ["O", "1a", 0.7582, 0.2989, 0.8211], ["O", "1a", 0.7624, 0.9743, 0.035], ["O", "1a", 0.8095, 0.8423, 0.7378], ["O", "1a", 0.8122, 0.6378, 0.924], ["O", "1a", 0.8471, 0.159, 0.6506], ["O", "1a", 0.9229, 0.1008, 0.3891], ["O", "1a", 0.9428, 0.7891, 0.5085], ["O", "1a", 0.9577, 0.3204, 0.2113], ["O", "1a", 0.9792, 0.6435, 0.2903]], "relaxed_in": "r²SCAN+U (U = 1 eV on V and 3 eV on W)", "starting_structure": "a calculated one from the Materials Project"}, "ground_state": {"method": "r²SCAN+U", "program": "dft", "energy_above_hull_meV_per_atom": 31}, "notes_on_the_results": {"notes": ["By their coarse meshes of k-points, the list's energies can be several meV off.", "The crystal's relaxation moved far from the starting structure.", "The crystal's relaxation began in space group R3 with 36 atoms in the primitive cell, and didn't keep that symmetry.", "The magnetic order is undecided, since the lowest states are too close to rank with confidence. One of them has a net moment of 6.0 μB per formula unit, and the values are for another. Spins are opposed in all of the Cu1–V2 pairs at 3.03 Å and in all of the Cu1–V3 pairs at 3.42 Å.", "This is the lowest state found from 107 collinear starts. The list's distances and energies, per magnetic atom, are from rougher runs with fewer k-points, on one structure close to the final one. With the two compared states relaxed and with the full k-points, this state lies 24 meV per magnetic atom below the state whose large V and W spins are parallel. The list leaves out further states, from −21 up. The atoms that count as magnetic here are half of the Cu, all of the V and all of the W.", "The electrons with a U may settle in several states, and this is the lowest that a search found in this cell. The orbitals with a U have less symmetry than the starting structure, and the atoms were free to follow. A run that starts from free atoms' orbitals, with high parallel spins, ends instead in another metallic state. That lies 11 meV per atom above the lowest state that a search of the orbitals finds, with both on a starting guess that a learned potential had relaxed and DFT hadn't.", "The ground state's Fermi level lies about 0.3 eV below a gap of about 0.8 eV, with 2 holes between them for every 36 atoms. It is a half-metal, with its gap in the minority spin.", "The crystal comes out as a metal with its U, which suits insulators: a U favours moments, and an order of charges or orbitals that would open a gap can be missed."]}}